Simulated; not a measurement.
{"formula": "YScO3", "space_group": "P6_3cm", "property": "point defect", "of": {"defect": "O vacancy", "site": ["O", "6c", 0.3588, 0, 0.4392]}, "method": {"name": "HSE06 supercell at one k-point, with the atoms held where r²SCAN left them after a search in PBEsol, and corrected for its size", "program": "VASP 6.6.1, with our DFT code for the band gap and the permittivities, and pydefect 0.10.1 for the correction", "known_error": "Seven anion vacancies' levels were 0.5 eV from measured ones on average."}, "notes": ["The remaining notes are on the crystal's structure and ground state.", "The gap in r²SCAN is typically 20 to 30% too narrow, by our tests."], "caution": "Some of these results are doubtful; see the notes after them.", "values": {"host_band_gap_eV": 4.88, "stable_charges": [2, 1, 0], "further_charges_may_be_stable": true, "transition_levels": [{"charges": "+2/+1", "above_valence_band_eV": 3.42, "below_conduction_band_eV": 1.46}, {"charges": "+1/0", "above_valence_band_eV": 4.35, "below_conduction_band_eV": 0.53}]}, "structure": {"cell": {"a": 6.168, "c": 12.178}, "sites": [["Y", "2a", 0, 0, 0], ["Y", "4b", "1/3", "2/3", 0.0382], ["Sc", "6c", 0.3337, 0, 0.2726], ["O", "2a", 0, 0, 0.2979], ["O", "4b", "1/3", "2/3", 0.2532], ["O", "6c", 0.3081, 0, 0.105], ["O", "6c", 0.3588, 0, 0.4392]], "relaxed_in": "r²SCAN", "starting_structure": "a calculated one from the Materials Project"}, "ground_state": {"method": "r²SCAN", "program": "our DFT code", "energy_above_hull_meV_per_atom": 24, "magnetic_order": "none"}, "notes_on_the_results": {"notes": ["Charges from +2 to 0 were calculated, in a supercell of 90 atoms whose images lie 10.7 Å apart. There, at one mean-value k-point, away from Γ, VASP relaxed eight defect structures with PBEsol, and then, with r²SCAN, the best at each charge that the defect held. A relaxation stops, often at its first step in the second functional, once it is predicted to gain under 4 meV more in the first or 8 meV in the second, and that gain is counted. One that runs out of steps may have up to 50 meV left. The size correction (after Kumagai and Oba) uses a static permittivity of 13.2 to 19.0 by axis. Of three sites it is on the one that is lowest at a charge of +2, by 1.54 and 1.87 eV in PBEsol. Its other charges were started only there, and on another site its levels may differ. Of the four sites that O has, only three were calculated.", "VASP then ran HSE06 on three of the defect's structures and on the perfect cell, with the atoms held. Those are the states that were stable in r²SCAN or might become so, and the hybrid hasn't tested any other charge. The valence-band top is the perfect cell's highest level, moved by r²SCAN's step from its k-point to the true top, and the gap of 4.9 eV is HSE06's by our DFT code.", "As the Fermi level rises through the gap, the defect's charge goes from +2 to +1, then 0. (+2/+1) lies 3.42 eV above the valence-band top and 1.46 eV below the conduction-band bottom. (+1/0) lies 4.35 eV above the valence-band top and 0.53 eV below the conduction-band bottom. No negative state was found to be stable in the gap.", "Counting from the valence-band top, the study from r²SCAN's energies, in the same gap, has (+2/+1) at 3.33 eV; (+1/0) at 4.31 eV.", "At a charge of +2, its nearest Sc (at first 2.03 Å away) moves about 0.3 Å outwards, and its 3 nearest Y (at first 2.32 Å away) move about 0.2 Å outwards. At a charge of +1, with one unpaired electron and 75% of the atoms' spin on one Sc and three Y, its nearest Sc (at first 2.03 Å away) moves about 0.1 Å outwards, and its 3 nearest Y (at first 2.32 Å away) move about 0.1 Å outwards. At a charge of 0, its nearest Sc (at first 2.03 Å away) moves about 0.05 Å outwards, and its 3 nearest Y (at first 2.32 Å away) move about 0.05 Å outwards.", "No run was made at a negative charge, since the search stops where PBEsol shows no level of the defect's own for more electrons, so such a state isn't ruled out.", "HSE06 often makes so wide a gap too narrow, by a few tenths of an eV or, in the widest, by over 2 eV, so levels may lie further from one edge or both than is given, and one just inside the true gap may be missed.", "The remaining notes are on the crystal's structure and ground state.", "Another structure of this formula, one from the Materials Project in space group Pnma, lies 9 meV per atom below the crystal."]}, "run_times": {"this_property": ["Our DFT code, r²SCAN single point (30 atoms, 32 k-points): 16 s on 4 vCPUs (AMD EPYC).", "Our DFT code, HSE06 single point with band energies (30 atoms, 18 k-points, bands at 1 k-point): 80 s on 16 vCPUs (AMD EPYC).", "Our DFT code, r²SCAN single point with band energies (30 atoms, 75 k-points, bands at 4 k-points): 20 s on 4 vCPUs (AMD EPYC).", "Our DFT code, r²SCAN DFPT Γ-point phonons, permittivity and Born charges with their ground state (30 atoms, 32 k-points, further k-points of its own for the field's response): 98 s on 16 vCPUs (AMD EPYC).", "pydefect, finite-size charge corrections, 10 runs: 2 to 3 s each on 4 vCPUs, summing to 25 s.", "Its runs, timed or not, include those on the perfect crystal, and the semilocal search for the defect's structures."]}}